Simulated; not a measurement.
{"formula": "CaTe", "space_group": "Pm-3m", "property": "relaxed structure and formation energy", "method": {"name": "r²SCAN+rVV10", "program": "dft", "known_error": "On compounds with a large volume per atom in our tests, it missed measured formation enthalpies by 0.06 eV per atom and volumes by 1.7% on average. Its competing phases and elements may have used any of our builds. Put on one zero, their energies agreed within 0.13 meV per atom in nine of ten, but about one magnetic run in fifty ended in another state."}, "notes": ["A learned potential took the relaxation's first steps, and DFT finished it. No distortion of lower symmetry was looked for, except any that an order of spins or orbitals brings, so the crystal may be unstable against one.", "The values with spin–orbit coupling rest on a further run, with no atom moved. All the others leave it out.", "The hull is built from a list of measured and predicted phases of these elements, in the same method. Most of those were relaxed by a learned potential and then loosely by DFT, which in a few left the potential's cell as it was.", "The formation energy is relative to fcc Ca and trigonal Te.", "A real form can lie above another if it is made at high pressure or temperature. DFT can also misrank two forms, as r²SCAN puts rutile above anatase, and hcp Co above bcc.", "Its two gaps alone don't show whether spin–orbit coupling has inverted the bands."], "caution": "Some of these results are doubtful; see the notes after them.", "structure": {"cell": {"a": 3.897}, "sites": [["Ca", "1a", 0, 0, 0], ["Te", "1b", 0.5, 0.5, 0.5]], "relaxed_in": "r²SCAN+rVV10", "before_relaxation": {"source": "a calculated one from the Materials Project", "space_group": "Pm-3m", "cell": {"a": 3.926}, "sites": [["Ca", "1a", 0, 0, 0], ["Te", "1b", 0.5, 0.5, 0.5]]}}, "values": {"formation_energy_eV_per_atom": -1.579, "energy_above_hull_meV_per_atom": 348, "cohesive_energy_eV_per_atom": 3.94, "band_gap_eV": 0.18, "gap_is_direct": true, "least_direct_gap_eV": 0.18, "density_g_per_cm3": 4.7, "volume_Å3_per_atom": 29.59, "magnetic_order": "none", "formation_energy_with_spin_orbit_eV_per_atom": -1.571, "band_gap_with_spin_orbit_eV": 0.18, "least_direct_gap_with_spin_orbit_eV": 0.18, "dimensions_of_bonding": 3, "is_polar": false, "nearest_neighbours_Å": {"Ca–Te": 3.37}, "neighbours": {"Ca": "8 Te at 3.37 Å [CaTe₈ cube]", "Te": "8 Ca at 3.37 Å"}, "shortest_distances_of_other_pairs_Å": {"Ca–Ca": 3.9}, "lowest_mixture_of_other_formulas": [{"formula": "CaTe2", "space_group": "I4/mcm", "share_of_atoms": 0.75, "formation_energy_eV_per_atom": -1.239, "structure_is_by_analogy": true}, {"formula": "Ca", "share_of_atoms": 0.25}], "energy_above_that_mixture_meV_per_atom": -650}, "measured": ["Measured on CaTe (Fm-3m): cohesive energy 662 kJ/mol (heats of formation).", "Measured on CaTe (B1, Fm-3m): density 4.33 g/cm³.", "Measured on CaTe (B1, Fm-3m): formation enthalpy -263.6 kJ/mol, or -1.366 eV/atom (298.15 K).", "Measured on CaTe (Fm-3m): formation enthalpy -63 kcal/mol.", "Measured on CaTe (B1, Fm-3m): formation enthalpy -263.6 kJ/mol (298.15 K).", "Measured on CaTe (Fm-3m): optical gap 4.1 eV.", "Measured on CaTe (Fm-3m): volume 31.93 Å³/atom (diffraction)."], "notes_on_the_results": {"notes": ["With a gap as narrow as this crystal's, r²SCAN+rVV10 can put the wrong valley lowest, as it does in Ge.", "In a separate calculation of its elastic constants at 0 K, a strain lowered the structure's energy, so it came out mechanically unstable. These values are for it undistorted.", "Through its 8 Te, Ca shares faces with 6 Ca, edges with 12 Ca, and corners with 8 Ca.", "The crystal lies 348 meV per atom above another structure of this formula, a measured one (COD 9008608) in space group Fm-3m. That structure has a formation energy of −1.927 eV per atom and 31.9 Å³ per atom, and is listed with 2 atoms in its primitive cell. On its own mesh of k-points, that structure's gap is 1.9 eV in r²SCAN+rVV10.", "The relaxed crystal is itself among the listed phases, one from the Materials Project, and the Materials Project or the COD lists a sample in its space group.", "No moments survive from a start with parallel spins.", "The band gap is direct, at M.", "In r²SCAN+rVV10, a gap as narrow as this crystal's is often half the real one, or less."]}, "run_times": {"relaxation_and_ground_state": ["r²SCAN+rVV10 single point, 5 runs (2 atoms): from 3 s (128 k-points, spin-polarised) to 5 s (686 k-points) on 4 vCPUs, summing to 17 s.", "r²SCAN+rVV10 relaxation (2 atoms, 500 k-points, 4 steps): 5 s on 4 vCPUs (Intel Xeon 6975P-C).", "r²SCAN+rVV10 single point with band energies, 3 runs (2 atoms, 500 k-points): from 2 s to 3 s (both of those: bands at 4 k-points) on 4 vCPUs, summing to 8 s.", "r²SCAN+rVV10+SOC single point with band energies (2 atoms, 256 k-points, bands at 9 k-points): 5 s on 4 vCPUs (Intel Xeon 6975P-C).", "r²SCAN+rVV10+SOC single point with band energies (2 atoms, 256 k-points, with a search for the band edges over many further k-points): 4 s on 16 vCPUs (Intel Xeon).", "Together these used 3.4 vCPU-minutes."]}}